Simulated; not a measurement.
{"formula": "K6Na3GaSb4", "space_group": "P6_3/mmc", "property": "point defect", "of": {"defect": "Mn on Ga's site"}, "method": {"name": "r²SCAN+rVV10 supercell at one k-point, searched from several starting structures in PBEsol, corrected for its size, and set against HSE06's band edges", "program": "VASP 6.6.1, with our DFT code for the band edges and the permittivity, and pydefect 0.10.1 for the correction", "known_error": "Twenty-nine levels of Ti to Cu, nearly all in tetrahedral semiconductors, were 0.2 eV from measured ones on average, but both in gaps of over 3.5 eV were 0.8 too high; formation energies were 0.5 eV off for Schottky and Frenkel pairs, nearly all in halides, and a like calculation of neutral oxygen vacancies was 0.8 eV off."}, "notes": ["Charges from +4 to −4 were calculated, in a supercell of 56 atoms whose images lie 10.1 Å apart. There, at one mean-value k-point, away from Γ, VASP relaxed 54 defect structures with PBEsol, and then, with r²SCAN+rVV10, the best at each charge that the defect held. A relaxation stops, often at its first step in the second functional, once it is predicted to gain under 4 meV more in the first or 8 meV in the second, and that gain is counted. One that runs out of steps may have up to 50 meV left. The size correction (after Kumagai and Oba) uses a static permittivity of 9.8 to 12.2 by axis.", "Where Mn has a partly filled d or f shell, its levels are less sure, since r²SCAN misplaces such a shell.", "The remaining notes are on the crystal's structure and ground state.", "Without spin–orbit coupling, a narrow gap in r²SCAN+rVV10 of a compound of Sb, Te, Hg or Tl can be too wide as well as too narrow."], "caution": "Some of these results are doubtful; see the notes after them.", "structure": {"cell": {"a": 10.103, "c": 10.422}, "sites": [["K", "12k", 0.208, 0.416, 0.5384], ["Na", "6h", 0.1153, 0.2306, 0.25], ["Ga", "2c", "1/3", "2/3", 0.25], ["Sb", "2a", 0, 0, 0], ["Sb", "6h", 0.482, 0.964, 0.25]], "relaxed_in": "r²SCAN+rVV10", "starting_structure": "a calculated one from the Materials Project"}, "values": {"host_band_gap_eV": 1.38, "stable_charges": [1, 0, -1], "transition_levels": [{"charges": "+1/0", "above_valence_band_eV": 0.07, "below_conduction_band_eV": 1.31}, {"charges": "0/-1", "above_valence_band_eV": 0.87, "below_conduction_band_eV": 0.51}], "formation_energy_with_fermi_level_at_valence_band_top_eV": {"+1": 0.36, "0": 0.43, "-1": 1.3, "-2": null, "-3": null}, "formation_energy_with_fermi_level_in_mid_gap_eV": 0.43, "growth_for_these_energies": {"favours_the_defect": "most", "chemical_potentials_from_elements_at_0_K_eV": {"Mn": -0.49, "Ga": -0.81}, "in_equilibrium_with": ["solid K₂NaSb (structure by analogy)", "solid KNa₂Sb from the Materials Project", "solid K₅Sb₄ from the Materials Project", "solid KMnSb from the Materials Project"]}, "unpaired_electrons": {"+1": 3, "0": 4, "-1": 5}, "capture_of_a_carrier": {"charge_before": -1, "captures": "hole", "zero_phonon_line_eV": 0.87, "relaxation_energy_eV": 0.28, "mean_phonon_energy_meV": 17, "huang_rhys_factor": 16.5, "classical_barrier_to_nonradiative_capture_eV": 0.32, "emission_peak_if_radiative_eV": 0.59, "emission_width_at_300_K_eV": 0.29}}, "ground_state": {"method": "r²SCAN+rVV10", "program": "our DFT code", "energy_above_hull_meV_per_atom": 0, "magnetic_order": "none"}, "notes_on_the_results": {"notes": ["Aligned by the mean electrostatic potential, HSE06's valence-band top lies 0.16 eV below r²SCAN+rVV10's, and its conduction-band bottom 0.11 eV above r²SCAN+rVV10's, whose gap is 1.11 eV with the supercell's settings. These values leave out spin–orbit coupling, which narrows the ground state's gap by 0.07 eV. Unless it is said below, a deep level stays put while those edges move, so its depth changes by that edge's shift.", "At a charge of +1, with three unpaired electrons and 88% of the atoms' spin on one Mn, it has 3 Sb at 2.57 Å, where Ga had 3 Sb at 2.60 Å. At a charge of 0, with four unpaired electrons and 93% of the atoms' spin on one Mn, it has 3 Sb at 2.60 to 2.65 Å, where Ga had 3 Sb at 2.60 Å. At a charge of −1, with five unpaired electrons and 97% of the atoms' spin on one Mn, it has 3 Sb at 2.67 Å, where Ga had 3 Sb at 2.60 Å.", "At a charge of −1 the defect can capture a hole from the valence-band top, which frees 0.87 eV. The atoms then move, by 3.0 amu^½ Å in mass-weighted distance, and give 0.28 eV to phonons, so the emission peaks at 0.59 eV. Of that relaxation, 0.06 eV is the correction for the cell's size, mostly for the ions' polarisation beyond it. The motion and its forces are only those within the cell. By the forces that set off that motion, the phonons' mean energy is 17 meV, and so the Huang–Rhys factor is 17. That makes the band 0.16 eV wide at half its height in the cold, and 0.29 eV at 300 K. The two states' parabolas cross 0.32 eV up, which is the classical barrier to capture without light. Any error in HSE06's gap passes into these energies. Stiff modes rule the phonons' mean energy, so the Huang–Rhys factor is a lower bound. This isn't the light of a transition within Mn's own d or f shells, which wasn't calculated. In our tests in GaN, this method's emission peaks were 0.15 to 0.9 eV too low.", "With the Fermi level at the valence-band top, the formation energy is 2.03 eV at a charge of +2. By these runs that charge is never stable, and in a larger cell the defect may not keep it.", "Elemental Mn is taken as antiferromagnetic, body-centred cubic δ-Mn. That came out below α-Mn, the real form at room temperature, in the collinear magnetic orders that we calculated. With the Fermi level near enough to the conduction-band bottom its energy may be below zero, and if so it would form until it had pushed the Fermi level back.", "At a charge of −2 and −3, where it isn't stable, the last carriers may be the band's own, which only so small a cell holds near the defect. The level (+1/0) lies inside r²SCAN's own valence band, and would leave the gap if it moved with that edge to HSE06's. The level (+1/0) lies so near the valence-band top that the charge +1 may not be stable. Only the nearest neighbours are listed, so longer bonds may be left out.", "At one or more charges, the potentials at the distant atoms, on which the correction for the supercell's size is aligned, disagree among themselves. So that correction is unusually uncertain there, and the values that it's likeliest to spoil aren't given."]}, "run_times": {"this_property": ["Our DFT code, r²SCAN single point (28 atoms, 3×3×3 k-mesh): 24 s on 4 vCPUs (AMD EPYC).", "Our DFT code, r²SCAN single point (28 atoms, 4×4×4 k-mesh): 7 s on 16 vCPUs (AMD EPYC).", "Our DFT code, r²SCAN single point with band energies, 3 runs (28 atoms, 3×3×3 k-mesh): from 12 s (bands at 6 k-points) to 18 s (bands at 18 k-points) on 16 vCPUs (AMD EPYC), summing to 45 s.", "Our DFT code, r²SCAN single point with band energies (28 atoms, 3×3×3 k-mesh, bands at 4 k-points): 36 s on 4 vCPUs (AMD EPYC).", "Our DFT code, HSE06 single point with band energies (28 atoms, 2×2×2 k-mesh, bands at 1 k-point): 2.2 min on 32 vCPUs (AMD EPYC).", "Our DFT code, r²SCAN DFPT Γ-point phonons, permittivity and Born charges with their ground state (28 atoms, 3×3×3 k-mesh, 4×4×4 k-mesh for the density and further k-points of its own for the field's response): 5.2 min on 16 vCPUs (AMD EPYC).", "pydefect, finite-size charge corrections, 56 runs: 2 to 4 s each on 4 vCPUs, summing to 2.2 min.", "Its runs, timed or not, include those on the perfect crystal, and any on an element, but not those behind its hull of competing phases."]}}